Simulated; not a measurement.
{"formula": "CsInTe2", "space_group": "C2/c", "property": "the gap in a hybrid made for molecules, with unscreened exchange at long range", "method": {"name": "a long-range corrected hybrid, starting from the crystal as relaxed in r²SCAN+rVV10", "program": "dft", "settings": {"hybrid": "CAM-B3LYP"}, "run_in": "CAM-B3LYP", "as_run": ["The DFT code calculated the crystal as relaxed in r²SCAN+rVV10, with no atom moved, in CAM-B3LYP, which has 19% exact exchange at short range and 65% at long range, with parameters fitted to molecules."], "in_general": "CAM-B3LYP (Yanai et al., 2004) and LC-ωPBE (Vydrov and Scuseria, 2006) lack a crystal's screening. Spin–orbit coupling and zero-point motion are left out. Allowing for those, in our tests CAM-B3LYP's gaps were 1 to 3 eV too wide in semiconductors and main-group oxides, and LC-ωPBE's 4 to 5, reaching 5 and 7 with partly filled d shells. CAM-B3LYP was within about 1 eV in alkali halides and alkaline-earth fluorides. The DFT code gives the levels and the moments. Our own scripts find the band edges, taking levels between the k-mesh's points from a like hybrid of shorter range.", "caveats": ["Spin–orbit coupling, which is left out, may narrow this gap. In our tests on 257 tellurides, pooled over methods from PBE and r²SCAN to hybrids and G₀W₀, it took 0.2 eV off the gap in the median, and up to 0.6."]}, "notes": ["The DFT code calculated the crystal as relaxed in r²SCAN+rVV10, with no atom moved, in CAM-B3LYP, which has 19% exact exchange at short range and 65% at long range, with parameters fitted to molecules."], "values": {"band_gap_by_CAM-B3LYP_in_eV": 4.75}, "structure": {"cell": {"a": 12.387, "b": 12.387, "c": 18.161, "beta": 99.83}, "sites": [["Cs", "8f", 0.0354, 0.1874, 0.3966], ["Cs", "8f", 0.2158, 0.4368, 0.1125], ["In", "8f", 0.1028, 0.1871, 0.6647], ["In", "8f", 0.1463, 0.4368, 0.8334], ["Te", "4e", 0, 0.4209, 0.25], ["Te", "4e", 0, 0.9542, 0.25], ["Te", "8f", 0.0471, 0.3127, 0.9314], ["Te", "8f", 0.2042, 0.0606, 0.5679], ["Te", "8f", 0.2337, 0.188, 0.2513]], "relaxed_in": "r²SCAN+rVV10", "starting_structure": "a measured one from the Crystallography Open Database"}, "notes_on_the_results": {"notes": ["Band gap (CAM-B3LYP): 4.75 eV, indirect, from the zone-boundary point k = (0.5, 0.5, 0) to Γ. The least direct gap is 4.77 eV, at Γ. Spin–orbit coupling, which is left out, may narrow this gap. In our tests on 257 tellurides, pooled over methods from PBE and r²SCAN to hybrids and G₀W₀, it took 0.2 eV off the gap in the median, and up to 0.6. r²SCAN+rVV10's own gap is 1.91 eV, and direct. Here k is in the reciprocal axes of the conventional cell."]}, "run_times": {"this_calculation": ["CAM-B3LYP single point (32 atoms, 4 k-points): 3.4 min on 32 vCPUs (AMD EPYC).", "The DFT code, double-range-separated hybrid single point with band energies (32 atoms, 4 k-points, bands at 3 k-points): 10 min on 32 vCPUs (Intel Xeon).", "Together these used 7.2 vCPU-hours."]}}